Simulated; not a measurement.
{"formula": "YCrSbO6", "space_group": "P-31c", "property": "band gap and magnetic moments under pressure", "method": {"name": "r²SCAN+U (U = 1 eV on Cr), from cells of slightly less and more volume with the shape and atoms relaxed, at 0 K", "program": "dft", "known_error": "In our tests of r²SCAN on nine mostly stiff crystals without moments, the gap's dE/d ln V was on average 1.0 eV from the measured one and its dE/dP 7 meV per GPa, though a soft crystal's error per GPa can be many times that, and those tests say nothing of a magnet's slopes."}, "notes": ["The slopes leave out spin–orbit coupling, which can change them.", "The remaining notes are on the crystal's structure and ground state.", "r²SCAN+U can choose the wrong magnetic order, or give one to a crystal that really has none."], "caution": "Some of these results are doubtful; see the notes after them.", "values": {"gap_slope_with_pressure_meV_per_GPa": 0.1, "gap_slope_with_log_volume_eV": -0.02, "least_direct_gap_slope_with_log_volume_eV": -0.23, "log_moment_slope_with_log_volume": 0.38, "hydrostatic_bulk_modulus_GPa": 161}, "structure": {"cell": {"a": 5.112, "c": 9.709}, "sites": [["Y", "2b", 0, 0, 0], ["Cr", "2c", "1/3", "2/3", 0.25], ["Sb", "2d", "2/3", "1/3", 0.25], ["O", "12i", 0.0093, 0.3649, 0.1408]], "relaxed_in": "r²SCAN+U (U = 1 eV on Cr)", "starting_structure": "a calculated one from the Alexandria database"}, "ground_state": {"method": "r²SCAN+U", "program": "dft", "energy_above_hull_meV_per_atom": 51, "band_gap_eV": 0.18, "band_gap_with_spin_orbit_eV": 0.18, "magnetic_order": "ferromagnetic"}, "notes_on_the_results": {"notes": ["With 1% less and more volume (steps of 0.01 in ln V), and the shape and atoms relaxed, in the same magnetic order, the pressure changes by +1.64 and −1.57 GPa, which is a bulk modulus of 161 GPa. Each 1% of volume changes a by 0.22% and c by 0.56%.", "The r²SCAN+U gap changes by 0 meV when squeezed and by 0 meV when stretched, so dE/d ln V is −0.02 eV and dE/dP is 0.1 meV per GPa.", "The least direct gap changes by +2 meV when squeezed and by −3 meV when stretched, so its dE/d ln V is −0.23 eV and its dE/dP is 1.4 meV per GPa.", "The integral of the spin density's size, which is 0.26 μB per atom, changes by −0.37% when squeezed and by +0.39% when stretched, so d ln m/d ln V is 0.38. The net moment doesn't change.", "A small strain leads to a lower energy, so the structure may be unstable, and these results are for it with its symmetry kept.", "A slope of under 1 eV in the volume is within the method's error, so even its sign is unsure.", "The remaining notes are on the crystal's structure and ground state.", "In our tests on oxides of tetravalent or pentavalent Cr, so narrow a gap in r²SCAN with a U was typically a quarter of HSE06's. So it may be several times too narrow, though the only one that we could set against measurement was too wide."]}, "run_times": {"this_property": ["r²SCAN+U relaxation in a fixed cell, 5 runs (18 atoms, 256 k-points, spin-polarised): from 15 s (1 step) to 43 s (4 steps) on 16 vCPUs (AMD EPYC), summing to 1.9 min.", "r²SCAN+U single point with band energies, 2 runs (18 atoms, 256 k-points, bands at 73 k-points, spin-polarised): 19 to 24 s each on 16 vCPUs (AMD EPYC).", "Together these used 43 vCPU-minutes."]}}